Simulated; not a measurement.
{"formula": "La2Ti2O7", "space_group": "P2_1", "property": "the electronic and static permittivities, Born charges and optical vibrations at Γ", "method": {"name": "the dielectric response, starting from the crystal as relaxed in revPBE", "program": "our DFT code", "run_in": "revPBE", "as_run": ["Our DFT code calculated the response to a field and the vibrations at Γ by perturbation theory in revPBE, for the relaxed crystal. The k-mesh may be coarse for the vibrations. It wasn't refined further, since a small error in their forces would change the static permittivity by under 4%."], "by_quantity": ["birefringence: revPBE, of the electrons alone, at long wavelengths; in size", "refractive index: revPBE, of the electrons alone, at long wavelengths"], "in_general": "Perturbation theory gives the electronic permittivity and, except in most magnets, the Born charges. Where it can't take the ground state's functional, another stands in. Harmonic vibrations give the ions' part. Against measurements, r²SCAN's electronic permittivity was typically 5% off (HSE06's 2%), at worst 31% high or 66% low, and the top frequency 3%. Across 120 crystals, r²SCAN's static permittivity was typically 4% off below 20, and 21% above. Our DFT code gives the electrons' response and force constants. A repeat uses VASP. Our own scripts take slopes where runs give only forces or Berry phases, impose symmetry and sum rules, find the modes, and apply Gonze and Lee's formulas."}, "notes": ["Our DFT code calculated the response to a field and the vibrations at Γ by perturbation theory in revPBE, for the relaxed crystal. The k-mesh may be coarse for the vibrations. It wasn't refined further, since a small error in their forces would change the static permittivity by under 4%."], "structure": {"cell": {"a": 7.787, "b": 5.705, "c": 13.44, "beta": 98.3}, "sites": [["La", "2a", 0.1487, -0.0306, 0.0766], ["La", "2a", 0.2284, 0.5979, 0.4085], ["La", "2a", 0.2807, 0.105, 0.6181], ["La", "2a", 0.3496, 0.5, 0.8825], ["Ti", "2a", 0.0334, 0.5886, 0.6213], ["Ti", "2a", 0.0734, 0.0285, 0.8225], ["Ti", "2a", 0.4144, 0.5227, 0.1739], ["Ti", "2a", 0.4728, 0.0907, 0.3778], ["O", "2a", 0.0432, 0.3461, 0.5222], ["O", "2a", 0.0265, 0.9083, 0.6836], ["O", "2a", 0.0844, 0.771, 0.9027], ["O", "2a", 0.1104, 0.4064, 0.7272], ["O", "2a", 0.1209, 0.2487, 0.9299], ["O", "2a", 0.1736, 0.6237, 0.192], ["O", "2a", 0.2226, 0.0501, 0.3904], ["O", "2a", 0.2724, 0.6861, 0.5906], ["O", "2a", 0.3269, 0.0316, 0.8065], ["O", "2a", 0.3852, 0.2505, 0.11], ["O", "2a", 0.4042, 0.7383, 0.0631], ["O", "2a", 0.4355, 0.4096, 0.3172], ["O", "2a", 0.4684, 0.3466, 0.5226], ["O", "2a", 0.4979, 0.9066, 0.2726]], "relaxed_in": "revPBE", "starting_structure": "a measured one from the Crystallography Open Database"}, "values": {"electronic_permittivity": 5.34, "static_permittivity": 59.9, "refractive_index": 2.312, "birefringence": 0.139, "lowest_optical_vibration_at_Γ_in_cm⁻¹": 41, "highest_vibration_at_Γ_without_the_longitudinal_shift_in_cm⁻¹": 770, "highest_vibration_at_Γ_with_the_longitudinal_shift_in_cm⁻¹": 802}, "notes_on_the_results": {"notes": ["Electronic permittivity ε∞, with the ions held: 5.36 along b, and from 5.02 to 5.66 in the plane of a and c, with a mean of 5.34. Well below the gap and above the vibrations, the mean gives a refractive index of 2.312, and the birefringence is 0.139.", "Born charges in e, as means over directions, with their range over an element's sites: La +4.07 to +4.57, Ti +5.15 to +5.32, O −2.96 to −2.38.", "Static permittivity, with the ions free and the cell held: 40.7 along b, and from 30.2 to 109 in the plane of a and c, with a mean of 59.9. Of the 54.5 that the ions add to the mean, 10.6 comes from the vibration at 160 cm⁻¹ (kinetic energy 63% O, 24% Ti and 12% La), 8.92 from that at 64 cm⁻¹ (50% La, 37% Ti and 13% O) and 6.82 from that at 100 cm⁻¹ (47% La and 46% Ti). The lowest vibration that adds 0.1 or more is at 41 cm⁻¹ (76% La, 12% O and 11% Ti), and adds 2.59. The polar vibrations' mean frequency, weighted by what each adds and taken over inverse squares, is 91 cm⁻¹.", "Optical vibrations at Γ, without the longitudinal shift, run from 41 to 770 cm⁻¹, and number 129. The lowest one's kinetic energy is 76% La, 12% O and 11% Ti, and the highest one's 79% O and 21% Ti. With the field that a long polar wave brings, the highest frequency in any direction is 802 cm⁻¹."]}, "run_times": {"this_calculation": ["Our DFT code, revPBE DFPT Γ-point phonons, permittivity and Born charges with their ground state (44 atoms, 18 k-points, further k-points of its own for the field's response): 7.5 min on 16 vCPUs (Intel Xeon)."]}}